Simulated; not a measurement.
{"formula": "Y4RhPt3", "space_group": "Pmm2", "property": "electric field gradients and quadrupole couplings", "method": {"name": "r²SCAN", "program": "dft", "known_error": "These runs use's own PAW data, which differ from the ground state's."}, "notes": ["The gradients are for atoms at rest. Vzz is the tensor's principal value of largest size. A site's number counts its element's sites in the structure's order.", "Spin–orbit coupling is left out, which can move the gradients at and beside Pt. In our tests it moved some heavy elements' by next to nothing, and Bi's in Bi₂Se₃ by over half."], "caution": "Some of these results are doubtful; see the notes after them.", "structure": {"cell": {"a": 3.788, "b": 4.374, "c": 10.559}, "sites": [["Y", "1a", 0, 0, 0], ["Y", "1b", 0, 0.5, 0.2845], ["Y", "1c", 0.5, 0, 0.5091], ["Y", "1d", 0.5, 0.5, 0.7826], ["Rh", "1a", 0, 0, 0.7341], ["Pt", "1b", 0, 0.5, 0.5602], ["Pt", "1c", 0.5, 0, 0.2313], ["Pt", "1d", 0.5, 0.5, 0.0587]], "relaxed_in": "r²SCAN", "starting_structure": "a calculated one from the Alexandria database"}, "values": {"sites": {"Y1": {"Vzz_1e21_V_per_m2": 2.1, "asymmetry": 0.09}, "Y2": {"Vzz_1e21_V_per_m2": -0.6, "asymmetry": 0.3}, "Y3": {"Vzz_1e21_V_per_m2": -0.6, "asymmetry": 0.43}, "Y4": {"Vzz_1e21_V_per_m2": -0.79, "asymmetry": 0.7}, "Rh": {"Vzz_1e21_V_per_m2": -3.96, "asymmetry": 0.42}, "Pt1": {"Vzz_1e21_V_per_m2": 16.9, "asymmetry": 0.27, "Vzz_axis": "along a"}, "Pt2": {"Vzz_1e21_V_per_m2": 16.0, "asymmetry": 0.4, "Vzz_axis": "along a"}, "Pt3": {"Vzz_1e21_V_per_m2": 13.6, "asymmetry": 0.96, "Vzz_axis": "along a"}}}, "ground_state": {"method": "r²SCAN", "program": "dft", "energy_above_hull_meV_per_atom": 21, "magnetic_order": "none"}, "notes_on_the_results": {"notes": ["By Löwdin's projections in the DFT code, Pt1's d orbitals hold 9.07 electrons, and dxy + dx²−y² − (dxz + dyz)/2 − dz² is −0.04, with z along the axis of Vzz; Pt2's d orbitals hold 9.09 electrons, and dxy + dx²−y² − (dxz + dyz)/2 − dz² is −0.04, with z along the axis of Vzz; Pt3's d orbitals hold 9.09 electrons, and dxy + dx²−y² − (dxz + dyz)/2 − dz² is −0.04, with z along the axis of Vzz. These counts move charge from anions to cations, so they compare only between sites with like neighbours, and to about 0.03 electron. A positive imbalance makes Vzz more positive, but uneven p orbitals, which aren't counted, often outweigh it.", "The gradient at Pt1, Pt2 and Pt3 is what is left of large parts that cancel.", "At Y1, Y2, Y3, Y4 and Rh, a coarser mesh of k-points may change the gradient by up to a quarter, or by 0.04 × 10²¹ V/m² where it is small.", "We haven't compared a gradient at Pt1, Pt2 and Pt3 with measurement, so the known error doesn't cover it.", "Where the asymmetry is near 1, Vzz's sign and axis say little."]}, "run_times": {"this_property": ["r²SCAN single point with electric field gradients (8 atoms, 2,240 k-points): 1.9 min on 4 vCPUs (Intel Xeon).", "r²SCAN single point with electric field gradients on a coarser k-mesh as a check (8 atoms, 1,080 k-points): 2.7 min on 4 vCPUs (Intel Xeon).", "r²SCAN single point (8 atoms, 528 k-points): 48 s on 4 vCPUs (AMD EPYC).", "Together these used 21 vCPU-minutes."]}}